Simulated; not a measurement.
{"material": "amorphous Zr₉₁Hf₉ oxide", "nominal_atomic_percent": {"Hf": 3.0, "O": 66.67, "Zr": 30.33}, "how_its_cells_were_made": "The learned potential PET-MAD-S 1.6 cooled 6 melts of about 99 atoms (starting temperature 3600 to 4200 K) at 78 to 280 K/ps, with its pressure corrected to DFT's, to 45% of their starting temperature, and then to 300 K in a few ps. VASP, in r²SCAN+rVV10 without spin, then relaxed each glass's atoms and volume at 0 K. Springs kept the hot anions from pairing. So fast a quench leaves more disorder than a real glass has, and the composition may really crystallise or unmix.", "cell": "Number 4 of 6. One cell's values scatter about the glass's.", "atoms_in_the_cell": {"Hf": 3, "O": 66, "Zr": 30}, "structure": {"method": "A learned potential's quench, last relaxed in r²SCAN+rVV10 by our DFT code.", "cubic_cell_side_angstrom": 10.53, "positions_angstrom": {"Hf": [[2.71, 0.35, 1.39], [3.8, 3.56, 1.25], [0.4, 8.13, 7.22]], "O": [[7.51, 9.58, 8.36], [1.93, 9.41, 0.29], [6.05, 10.08, 2.95], [6.28, 2.63, 9.23], [8.48, 6.21, 2.52], [6.74, 0.47, 10.41], [4.99, 2.89, 5.07], [8.18, 1.58, 7.4], [6.17, 4.67, 6.87], [6.38, 7.53, 7.33], [0.06, 1.6, 8.3], [4.76, 9.03, 5.66], [3.23, 4.03, 9.74], [0.83, 6.08, 7.1], [3.58, 7.77, 1.76], [8.8, 6.16, 5.03], [3.56, 5.31, 6.26], [9.99, 9.27, 8.63], [2.61, 7.96, 6.6], [3.51, 10.05, 3.13], [2.87, 6.81, 4.04], [7.97, 4.29, 0.98], [8.16, 3.51, 5.56], [8.18, 8.48, 0.39], [9.57, 9.72, 3.13], [6.13, 7.6, 2.41], [2.89, 1.14, 8.06], [4.13, 9.29, 8.53], [5.46, 2.32, 2.07], [5.54, 4.4, 0.4], [5.76, 7.74, 10.25], [1.7, 3.61, 7.49], [4.56, 3.0, 7.64], [7.8, 8.95, 4.99], [9.24, 4.2, 7.81], [9.61, 6.57, 9.96], [8.95, 2.24, 10.38], [9.39, 0.93, 5.15], [1.48, 7.71, 8.95], [0.1, 4.06, 5.09], [5.55, 0.6, 7.35], [0.4, 7.75, 1.9], [4.01, 6.32, 8.68], [6.52, 0.93, 5.12], [1.16, 10.03, 6.6], [1.18, 1.86, 5.36], [2.03, 4.32, 1.99], [3.5, 0.87, 5.38], [4.46, 9.94, 0.46], [2.3, 6.38, 0.19], [7.99, 1.37, 2.22], [9.85, 10.32, 0.3], [10.02, 3.13, 2.67], [1.22, 1.72, 0.59], [8.98, 7.23, 7.44], [0.62, 4.22, 9.8], [7.3, 5.54, 9.02], [1.02, 0.8, 2.89], [2.68, 3.97, 4.58], [5.37, 6.71, 4.88], [3.16, 2.1, 2.68], [0.22, 8.27, 5.09], [3.62, 1.73, 0.02], [4.47, 5.14, 2.51], [0.42, 5.93, 3.58], [6.75, 4.58, 3.56]], "Zr": [[9.96, 2.6, 6.53], [3.09, 2.7, 6.29], [1.34, 2.9, 3.45], [4.44, 7.1, 6.74], [4.77, 4.84, 4.49], [1.57, 5.64, 5.32], [1.98, 6.4, 2.18], [6.56, 5.64, 1.88], [7.9, 0.12, 3.88], [1.89, 5.54, 8.86], [6.96, 2.49, 0.69], [9.55, 7.6, 3.55], [9.17, 4.6, 9.84], [8.93, 0.51, 9.02], [6.63, 9.46, 6.55], [4.8, 1.12, 3.74], [4.51, 8.17, 3.53], [3.18, 10.0, 6.83], [8.9, 4.53, 3.8], [3.57, 8.04, 10.18], [9.93, 1.28, 1.54], [5.25, 4.49, 8.86], [6.45, 2.45, 6.66], [1.76, 2.38, 9.27], [7.76, 7.61, 9.1], [4.93, 0.71, 9.29], [0.1, 8.41, 10.5], [0.48, 10.42, 4.7], [8.05, 5.51, 6.78], [6.41, 9.19, 1.0]]}}, "density": {"method": "The volume that VASP's r²SCAN+rVV10 gave after the learned potential's quench.", "known_error": "It was 4% from the measured density (root mean square) in 45 oxide glasses and dense films.", "g_per_cm3": 6.16}, "thermal_conductivity": {"method": "Calculated by the harmonic theory of Allen and Feldman, in r²SCAN+rVV10 without spin, by our plane-wave PAW DFT code. That relaxed the cell's atoms again at its volume, to 0.003 eV/Å, and found its force constants by perturbation theory, at 500 eV and Γ. They were interpolated to 4×4×4 wavevectors, with the long-ranged forces of the Born charges. A mode's diffusivity sums its couplings to the others by the heat flux, and we gave that sum's delta function a Gaussian's standard deviation of 1.2 meV, which is four spacings of the lower half of the modes. The modes have Bose–Einstein statistics, and the structure is frozen at every temperature. Anharmonicity, the long free paths of sound waves, any electrons' heat and a film's interfaces are left out.", "known_error": "It usually reads low, and it failed its check on films. For about 55 bulk oxide glasses at room temperature, it gave a median 0.8 of the measured value, and 0.65 to 1.1 for eight in ten. About a quarter of those were measured as diffusivities, which we multiplied by our own heat capacities. For 19 oxide and nitride films the median was 0.8 too, but that range was 0.5 to 1.6, and it predicted the changes between one laboratory's films no better than assuming none. In–Zn and In–Ga–Zn oxides read 0.45 to 0.75, and no oxide of Hf or Zr could be checked. Other temperatures are nearly unchecked, and the cold values can be much lower still, as Si₃N₄'s was at 100 K.", "at_300_k_w_per_m_k": 1.09, "along_x_y_and_z_at_300_k_w_per_m_k": [1.06, 1.1, 1.11], "by_temperature_w_per_m_k": {"100 K": 0.497, "150 K": 0.729, "200 K": 0.896, "250 K": 1.01, "300 K": 1.09, "400 K": 1.19, "500 K": 1.25, "600 K": 1.28}}, "dielectric_response": {"method": "Perturbation theory in r²SCAN+rVV10 by our DFT code, on a shifted 2×2×2 mesh, with the ions' part from the harmonic modes at Γ. One soft mode can dominate that part in a cell.", "known_error": "These weren't themselves checked against measurements. In 356 oxide cells both constants were a median 2% above those of a method in VASP, whose static constant erred by about 25% against measured oxides. That one was 1.6 to 1.8 times too high for five of nine films with much La or Zr, and only 0.4 to 0.6 of the four highest measured constants, those of Nb₂O₅, SrTa₂O₆, LaLuO₃ and a bismuth borate.", "electronic_dielectric_constant": 4.95, "static_dielectric_constant": 23.3, "mean_born_charges_e": {"Hf": 5.1, "O": -2.6, "Zr": 5.21}}, "notes_on_the_results": {"remarks": ["1 of the 6 melts showed Bragg peaks at first, and ended amorphous only when cooled again, faster."]}, "run_times": ["r²SCAN+rVV10 relaxation, perturbation theory with a field and Allen–Feldman sums in our DFT code (99 atoms): 626 s on 16 vCPUs (AMD EPYC)."]}